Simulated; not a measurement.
{"subject": "GaN with Cr on 6.25% of the Ga sites (2.7×10²¹ cm⁻³)", "series": ["Dopants on 6.25% of the Ga sites of GaN (2.7×10²¹ cm⁻³)", "Cr on Ga in GaN"], "host": {"name": "GaN", "space_group": "P6_3mc", "conventional_vectors_ang": {"a": [1.592, 2.757, 0.0], "b": [1.592, -2.757, 0.0], "c": [0.0, 0.0, -5.184]}, "about": "Its lattice was relaxed beforehand in our DFT code, with r²SCAN.", "conduction_edge_at": "Γ", "valence_edge_at": "Γ"}, "cell": {"about": "One neutral dopant in a periodic cell with the undoped lattice, so the dopants form an ordered array, all of them substitutional, with no pairs, clusters or compensating defects. It doesn't show whether so much can be dissolved, or how much of it would be active in a real sample. In particular, one neutral dopant can't form a negative DX centre by taking another's electron.", "formula": "Ga15N16Cr", "nearest_dopants_apart_ang": 6.4, "vectors_ang": [[3.184, -5.515, 0.0], [-3.184, -5.515, 0.0], [0.0, 0.0, -10.369]]}, "structure": {"method": "r²SCAN in VASP 6.6.1 (our patched build), on a k-mesh of 4×4×4, shifted off Γ, with our own optimiser. PBEsol first relaxed 7 starts with no symmetry in a cell of 72 atoms: the dopant on its site, with its neighbours moved out or in, with a bond broken in either of two ways, and shaken. r²SCAN then relaxed the lowest few there, each with the symmetry that it nearly had, and the best once more with no symmetry and a bond stretched. That search was repeated in a cell of 32 atoms, where free electrons cost more, and its best form, if new, was tried too. The lowest, and up to five others that might be lower at this concentration, were then relaxed in this cell. A form with less symmetry is taken only if it's lower by about 0.03 eV. In r²SCAN, a dopant whose valence differs from the replaced atom's began with a moment, and unless one is given lost it, or was lower without it. A hybrid's own relaxation, which wasn't run, might trap a carrier that this leaves free.", "known_error": "The search can miss a lower form for a dopant with two or more spare electrons. ", "site": "Ga site, beside 4 N", "point_group": "3m", "keeps_the_site's_symmetry": true, "dopant's_move_ang": 0.03, "bonds_ang": ["N 1.956", "N 1.956", "N 1.956", "N 1.958"], "moment_bohr_magnetons": 3.0, "the_replaced_atom's_bonds_ang": ["N 1.946", "N 1.946", "N 1.946", "N 1.954"], "atoms_near_the_dopant_ang": ["Cr 0.000 0.000 0.000", "N 0.000 1.860 -0.606", "N -1.611 -0.930 -0.606", "N 1.611 -0.930 -0.606", "N 0.000 0.000 1.958", "Ga 0.000 1.847 -2.563", "Ga -1.600 -0.924 -2.563", "Ga 1.600 -0.924 -2.563"]}, "lattice_strain": {"method": "r²SCAN in VASP 6.6.1 (our patched build): the doped cell's stress, less the undoped cell's and corrected for the plane waves' cutoff and the forces left on its atoms, over the host's stiffness. This is the strain that would free the cell, to first order, averaged over the dopant's orientations. It includes the free carriers' own effect. The bands below are at the undoped lattice, and the gap's further change is the undoped host's under this strain, in r²SCAN.", "known_error": "Against measured lattices, for 17 dopants in Si, Ge, diamond, GaAs, GaSb and two oxides, the median error in the strain over the dopants' density was 0.25 Å³, or 9%, with every sign right, which passed our check. In those oxides, Nb's in SrTiO₃ was 1% too large, and Sn's in In₂O₃ 37% too small. It has no layered host.", "mean_linear_strain_percent": 0.107, "by_axis_percent": {"across c": 0.239, "along c": -0.159}, "linear_strain_over_the_dopants'_density_ang3": 0.39, "gap's_further_change_eV": -0.007}, "bands": {"method": "Each method is a self-consistent run in VASP 6.6.1 (our patched build) on the structure above, with a Gaussian smearing of 0.08 eV and no spin–orbit coupling. Our own script unfolds its orbitals by projecting them on the host's Bloch states. A doped cell's band edge is where most of the weight of the host's edge state has gone, so the dopant's own states may lie in the gap beyond it. Where the dopant splits degenerate states, an edge or valley is the mean of those that fold onto one k-point of the cell. Changes are from the same cell with no dopant, and an edge's own shift is against the mean potential at the cores of the host's atoms beyond the dopant's neighbours. A share on an atom is that of the weight within all the atoms' spheres. Carriers count as free where over half of their orbital (or 35%, if that gives a whole number of them) lies on the host's few states nearest the edge, or nearly all on its nearest dozen, and the edge itself holds some. Two filled orbitals that share one such state evenly count as one. The plane waves reach 430 eV, with the PAW files Cr_sv_GW, Ga_d_GW and N_GW. The structure and its strain were calculated with Cr_pv. The array folds host states near the conduction edge onto each other, and the dopant's self-consistent potential mixes them. The scattering potential is the root-mean-square matrix element between those that first become nearly level, about 1.21 eV from the edge and 0.61 Å⁻¹ apart, times the cell's volume. Where a second band is nearly level at the same wavevector, the mean includes the element with it too, which may be zero by symmetry. In the Born approximation the rate of scattering between them goes as its square. It isn't a mobility, and says nothing of scattering between other states. It's left out where the dopant mixes them strongly with further levels. Levels are from the doped cell's valence edge, and their ranges are over the k-points that were run. The dopant's own are the states with over a quarter of their weight on it, within the energies that were looked at. For these levels, an edge that isn't well defined is taken as the undoped cell's, aligned by the potential at the cores, or, in a cell with no free carriers or partly filled band, as its lowest empty level, if that is higher.", "known_error": "Which of a dopant's carriers are bound, and its own levels, weren't checked against measurements, and one dopant in a cell can't be a mixture of charge states. Mo on 6.25% of In₂O₃'s In sites has no free electrons here in HSE06, though measured Mo-doped films have 2 to 5×10²⁰ cm⁻³. In our tests on F in ZnO and Al in Si, a cutoff of 620 eV with finer grids moved the meta-GGAs' change of gap, Fermi level and mass by at most 1%. For Al in 54 atoms of Si, a finer k-mesh moved HSE06's by 3%, 1% and under 1%. The array's shape matters. For 147 dopants in two shapes of cell, scaled to one concentration, r²SCAN's change of gap differed by a median of 0.012 eV (28% of it), and for one in ten by over 0.04 eV, or more than its own size. ", "HSE06, a screened hybrid": {"k_mesh": "3×3×3, through Γ", "spin": "It was started with a moment, and the array's moments are all parallel. An edge's level is the two spins' mean.", "outcome": "It gives no free carriers.", "moment_bohr_magnetons": {"cell": 3.0, "in_the_dopant's_sphere": 2.62, "in_its_neighbours'": -0.06}, "undoped_gap_eV": 3.199, "conduction_edge": {"shift_eV": 0.096, "weight_kept_percent": 97, "on_the_dopant_percent": 0.9, "minority_spin_over_majority_eV": 0.036}, "valence_edge": {"note": "It isn't well defined, since the dopant spreads its weight over levels that lie well apart.", "split_in_the_majority_spin_between": [{"shift_eV": -0.204, "weight_percent": 46}, {"shift_eV": -0.11, "weight_percent": 19}, {"shift_eV": -0.04, "weight_percent": 13}, {"shift_eV": 2.303, "weight_percent": 8}]}, "gap_between_the_cell's_filled_and_empty_bands_at_the_k_points_run_eV": 0.711, "impurity_bands_in_the_gap": [{"spin": "majority", "mean_eV": 1.96, "range_eV": [1.58, 2.3], "filled_percent": 100, "on_the_dopant_percent": 60, "on_its_neighbours_percent": 29, "can_hold_electrons": 1}, {"spin": "majority", "mean_eV": 3.16, "range_eV": [3.01, 3.42], "filled_percent": 0, "on_the_dopant_percent": 69, "on_its_neighbours_percent": 15, "can_hold_electrons": 1}], "dopant's_own_levels": [{"shell": "d", "lies": "in the valence band", "spin": "majority", "mean_eV": -0.15, "range_eV": [-0.29, 0.02], "filled_percent": 100, "on_the_dopant_percent": 51}, {"shell": "d", "lies": "in the gap", "spin": "majority", "mean_eV": 2.03, "range_eV": [2.03, 2.03], "filled_percent": 100, "on_the_dopant_percent": 60}, {"shell": "d", "lies": "in the gap", "spin": "majority", "mean_eV": 3.14, "range_eV": [3.13, 3.15], "filled_percent": 0, "on_the_dopant_percent": 73}, {"shell": "d", "lies": "in the conduction band", "spin": "majority", "mean_eV": 3.85, "range_eV": [3.42, 4.01], "filled_percent": 0, "on_the_dopant_percent": 70}, {"shell": "d", "lies": "in the conduction band", "spin": "minority", "mean_eV": 5.39, "range_eV": [4.66, 5.94], "filled_percent": 0, "on_the_dopant_percent": 66}], "energies_looked_at_eV": [-1.1, 6.8]}, "r²SCAN, a meta-GGA": {"k_mesh": "6×6×6, shifted off Γ", "spin": "It was started with a moment, and the array's moments are all parallel. An edge's level is the two spins' mean.", "outcome": "It gives no free carriers to the host's bands. The Fermi level lies in a partly filled band of the dopant's own making.", "moment_bohr_magnetons": {"cell": 3.0, "in_the_dopant's_sphere": 2.62, "in_its_neighbours'": -0.14}, "undoped_gap_eV": 2.327, "gap_change_eV": 0.229, "conduction_edge": {"shift_eV": 0.098, "weight_kept_percent": 95, "on_the_dopant_percent": 1.5, "minority_spin_over_majority_eV": 0.042}, "valence_edge": {"shift_eV": -0.13, "weight_kept_percent": 79, "on_the_dopant_percent": 1.3, "split_in_the_majority_spin_between": [{"shift_eV": -0.148, "weight_percent": 79}, {"shift_eV": 2.702, "weight_percent": 12}], "minority_spin_over_majority_eV": 0.036}, "impurity_bands_in_the_gap": [{"spin": "majority", "mean_eV": 0.69, "range_eV": [0.56, 0.89], "filled_percent": 100, "on_the_dopant_percent": 73, "on_its_neighbours_percent": 12, "can_hold_electrons": 2}, {"spin": "majority", "mean_eV": 2.24, "range_eV": [1.98, 2.58], "filled_percent": 89, "on_the_dopant_percent": 71, "on_its_neighbours_percent": 15, "can_hold_electrons": 1}], "dopant's_own_levels": [{"shell": "d", "lies": "in the gap", "spin": "majority", "mean_eV": 0.69, "range_eV": [0.56, 0.89], "filled_percent": 100, "on_the_dopant_percent": 73}, {"shell": "d", "lies": "in the gap", "spin": "majority", "mean_eV": 2.44, "range_eV": [1.98, 2.83], "filled_percent": 53, "on_the_dopant_percent": 70}, {"shell": "d", "lies": "in the conduction band", "spin": "majority", "mean_eV": 2.95, "range_eV": [2.81, 3.07], "filled_percent": 0, "on_the_dopant_percent": 71}, {"shell": "d", "lies": "in the conduction band", "spin": "minority", "mean_eV": 4.44, "range_eV": [3.88, 5.12], "filled_percent": 0, "on_the_dopant_percent": 71}], "energies_looked_at_eV": [-1.0, 6.1]}, "TASK, a meta-GGA made for band gaps": {"k_mesh": "6×6×6, shifted off Γ", "spin": "It was started with a moment, and the array's moments are all parallel. An edge's level is the two spins' mean.", "outcome": "It gives no free carriers to the host's bands. The Fermi level lies in a partly filled band of the dopant's own making.", "moment_bohr_magnetons": {"cell": 3.0, "in_the_dopant's_sphere": 2.82, "in_its_neighbours'": -0.32}, "undoped_gap_eV": 2.987, "gap_change_eV": 0.244, "conduction_edge": {"shift_eV": 0.109, "weight_kept_percent": 97, "on_the_dopant_percent": 0.7, "minority_spin_over_majority_eV": 0.055}, "valence_edge": {"shift_eV": -0.135, "weight_kept_percent": 78, "on_the_dopant_percent": 1.2, "split_in_the_majority_spin_between": [{"shift_eV": -0.152, "weight_percent": 78}, {"shift_eV": 2.775, "weight_percent": 13}], "minority_spin_over_majority_eV": 0.035}, "scattering_potential_for_electrons_eV_ang3": 43.0, "impurity_bands_in_the_gap": [{"spin": "majority", "mean_eV": 0.87, "range_eV": [0.74, 1.08], "filled_percent": 100, "on_the_dopant_percent": 74, "on_its_neighbours_percent": 12, "can_hold_electrons": 2}, {"spin": "majority", "mean_eV": 2.25, "range_eV": [1.94, 2.84], "filled_percent": 86, "on_the_dopant_percent": 72, "on_its_neighbours_percent": 17, "can_hold_electrons": 1}, {"spin": "majority", "mean_eV": 2.83, "range_eV": [2.3, 3.05], "filled_percent": 7, "on_the_dopant_percent": 68, "on_its_neighbours_percent": 22, "can_hold_electrons": 2}], "dopant's_own_levels": [{"shell": "d", "lies": "in the gap", "spin": "majority", "mean_eV": 0.87, "range_eV": [0.74, 1.08], "filled_percent": 100, "on_the_dopant_percent": 74}, {"shell": "d", "lies": "in the gap", "spin": "majority", "mean_eV": 2.16, "range_eV": [1.94, 2.34], "filled_percent": 100, "on_the_dopant_percent": 73}, {"shell": "d", "lies": "in the gap", "spin": "majority", "mean_eV": 2.71, "range_eV": [2.6, 2.91], "filled_percent": 12, "on_the_dopant_percent": 66}, {"shell": "d", "lies": "in the gap", "spin": "majority", "mean_eV": 2.95, "range_eV": [2.87, 3.05], "filled_percent": 0, "on_the_dopant_percent": 70}, {"shell": "d", "lies": "in the conduction band", "spin": "minority", "mean_eV": 5.39, "range_eV": [4.83, 5.95], "filled_percent": 0, "on_the_dopant_percent": 71}], "energies_looked_at_eV": [-1.0, 6.7]}, "LAK, a meta-GGA made for gaps and bonding": {"k_mesh": "6×6×6, shifted off Γ", "spin": "It was started with a moment, and the array's moments are all parallel. An edge's level is the two spins' mean.", "outcome": "It gives no free carriers to the host's bands. The Fermi level lies in a partly filled band of the dopant's own making.", "moment_bohr_magnetons": {"cell": 3.0, "in_the_dopant's_sphere": 2.65, "in_its_neighbours'": -0.13}, "undoped_gap_eV": 2.704, "gap_change_eV": 0.227, "conduction_edge": {"shift_eV": 0.097, "weight_kept_percent": 91, "on_the_dopant_percent": 3.2, "minority_spin_over_majority_eV": 0.047}, "valence_edge": {"shift_eV": -0.13, "weight_kept_percent": 79, "on_the_dopant_percent": 1.5, "split_in_the_majority_spin_between": [{"shift_eV": -0.148, "weight_percent": 78}, {"shift_eV": 2.819, "weight_percent": 12}], "minority_spin_over_majority_eV": 0.036}, "impurity_bands_in_the_gap": [{"spin": "majority", "mean_eV": 0.63, "range_eV": [0.49, 0.83], "filled_percent": 100, "on_the_dopant_percent": 71, "on_its_neighbours_percent": 13, "can_hold_electrons": 2}, {"spin": "majority", "mean_eV": 2.38, "range_eV": [2.11, 2.91], "filled_percent": 86, "on_the_dopant_percent": 73, "on_its_neighbours_percent": 15, "can_hold_electrons": 1}, {"spin": "majority", "mean_eV": 2.79, "range_eV": [2.42, 2.95], "filled_percent": 14, "on_the_dopant_percent": 68, "on_its_neighbours_percent": 24, "can_hold_electrons": 1}], "dopant's_own_levels": [{"shell": "d", "lies": "in the gap", "spin": "majority", "mean_eV": 0.63, "range_eV": [0.49, 0.83], "filled_percent": 100, "on_the_dopant_percent": 71}, {"shell": "d", "lies": "in the gap", "spin": "majority", "mean_eV": 2.56, "range_eV": [2.11, 2.95], "filled_percent": 53, "on_the_dopant_percent": 71}, {"shell": "d", "lies": "in the conduction band", "spin": "majority", "mean_eV": 3.21, "range_eV": [2.94, 3.32], "filled_percent": 0, "on_the_dopant_percent": 74}, {"shell": "d", "lies": "in the conduction band", "spin": "minority", "mean_eV": 4.75, "range_eV": [3.96, 5.29], "filled_percent": 0, "on_the_dopant_percent": 72}], "energies_looked_at_eV": [-1.2, 6.4]}, "agreement": "The methods agree on the number of free carriers. At the undoped lattice the gap widens in r²SCAN, TASK and LAK."}, "run_times": ["PBEsol relaxation of a doped cell in VASP, 7 runs (72 atoms): 286 to 777 s each on 16 vCPUs (AMD EPYC, Intel Xeon).", "r²SCAN relaxation of a doped cell in VASP, 6 runs (32 to 72 atoms): 991 to 4,845 s each on 32 vCPUs (AMD EPYC).", "PBEsol relaxation of a doped cell in VASP, 7 runs (32 atoms): 117 to 265 s each on 8 vCPUs (AMD EPYC).", "r²SCAN relaxation of a doped cell in VASP, 3 runs (32 atoms): 634 to 1,362 s each on 16 vCPUs (AMD EPYC, Intel Xeon).", "r²SCAN stress of the doped cell in VASP (32 atoms): 971 s on 32 vCPUs (Intel Xeon).", "r²SCAN stress of the undoped cell in VASP (32 atoms): 796 s on 16 vCPUs (AMD EPYC).", "r²SCAN bands of the doped cell in VASP (32 atoms): 512 s on 32 vCPUs (Intel Xeon).", "r²SCAN bands of the undoped cell in VASP (32 atoms): 345 s on 16 vCPUs (AMD EPYC).", "TASK bands of the doped cell in VASP (32 atoms): 799 s on 32 vCPUs (AMD EPYC).", "TASK bands of the undoped cell in VASP (32 atoms): 553 s on 16 vCPUs (AMD EPYC).", "LAK bands of the doped cell in VASP (32 atoms): 488 s on 32 vCPUs (Intel Xeon).", "LAK bands of the undoped cell in VASP (32 atoms): 384 s on 16 vCPUs (AMD EPYC).", "HSE06 bands of the doped cell in VASP (32 atoms): 14,444 s on 32 vCPUs (AMD EPYC).", "HSE06 bands of the undoped cell in VASP (32 atoms): 2,737 s on 32 vCPUs (AMD EPYC)."]}